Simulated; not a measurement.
{"formula": "BiCd2O2(AsO4)", "space_group": "Cmc2_1", "property": "effective masses", "method": {"name": "r²SCAN without spin–orbit coupling or phonons, as the bare bands' conductivity masses, averaged over each edge's carriers at 300 K", "program": "The DFT code and BoltzTraP2 26.3.1", "known_error": "We have no test on bands as narrow as its holes', whose masses depend strongly on the functional, and whose real carriers often hop as small polarons, while in our tests the electrons' masses of 12 semiconductors were 8% off HSE06's."}, "notes": ["A carrier's mass is the harmonic mean over directions.", "The distance to the next band is the least at one k-point, among the states within 0.1 eV of the edge.", "Coordinates of k are in the reciprocal axes of the conventional cell."], "structure": {"cell": {"a": 8.658, "b": 11.981, "c": 5.462}, "sites": [["Bi", "4a", 0, 0.0943, 0], ["Cd", "8b", 0.1961, 0.3961, 0.0049], ["As", "4a", 0, 0.3172, 0.5444], ["O", "4a", 0, 0.3212, 0.2327], ["O", "4a", 0, 0.444, 0.6856], ["O", "8b", 0.1544, 0.0021, 0.2596], ["O", "8b", 0.1609, 0.2537, 0.6526]], "relaxed_in": "r²SCAN", "starting_structure": "a calculated one from the Materials Project"}, "values": {"electron_mass_mₑ": 1.0, "electron_masses_by_direction_mₑ": {"along c": 0.54, "along b": 1.5, "along a": 2.4}, "electron_density_of_states_mass_mₑ": 1.2, "effective_density_of_conduction_states_at_300_K_per_cm3": 3.1e+19, "conduction_bottom_at": "Γ", "distance_to_the_next_conduction_band_eV": 1.22, "hole_mass_mₑ": 4.2, "hole_masses_by_direction_mₑ": {"along c": 1.7, "along b": 8.2, "along a": 37}, "hole_density_of_states_mass_mₑ": 7.8, "effective_density_of_valence_states_at_300_K_per_cm3": 5.4e+20, "valence_top_at": "zone-boundary point k = (0.5, 0.5, 0)", "distance_to_the_next_valence_band_eV": 0.0}, "ground_state": {"method": "r²SCAN", "program": "dft", "energy_above_hull_meV_per_atom": 0, "magnetic_order": "none"}, "notes_on_the_results": {"notes": ["The remaining notes are on the crystal's structure and ground state.", "Without spin–orbit coupling, a wide gap in r²SCAN of an oxide of Bi is typically within about 10% of the measured edge of absorption."]}, "run_times": {"this_property": ["r²SCAN single point with band energies, 5 runs (20 atoms, 45 k-points): from 21 s (bands at 42 k-points) to 49 s (bands at 253 k-points) on 16 vCPUs (AMD EPYC), summing to 3.5 min.", "BoltzTraP2, band interpolation and Boltzmann transport (20 atoms, 5 bands, 473 irreducible k-points): 7 s on 4 vCPUs (AMD EPYC).", "Together these used 56 vCPU-minutes."]}}